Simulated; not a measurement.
{"fragment": "HCO", "formula": "CHO", "covered_by": "CH2CHCH2*, 3 in the cell, or 2.8 a nm²", "face": "Rh(211)", "about": "Part of a network of reactions for the thermal atomic layer deposition of Rh on itself. The slab was cut from the crystal at rev-vdW-DF2's lattice (a = 3.811 Å), and is 8.4 Å thick, with its lowest 50% of atoms held. It has (111) terraces three atoms wide, between (100) steps. In rev-vdW-DF2's tests of this slab with Cl, CO and an adatom, a finer k-mesh than the energies' moved an energy of adsorption by up to 0.02 eV (1.3%), a wider cell (where the site was the same) by 0.006 eV (0.4%), and more held layers by 0.03 eV (1.7%), where the percentages are of those energies' mean size. The clean slab has no moment in rev-vdW-DF2, but r²SCAN+rVV10 has a magnetic state that is 2 meV an atom lower, which isn't used.", "method": "Plane-wave PAW DFT in our DFT code. rev-vdW-DF2 made the structures and vibrations, from starts that learned potentials proposed, and r²SCAN+rVV10, optB88-vdW and RPBE are single points on those structures. optB88-vdW is close kin to rev-vdW-DF2, so their agreement shows little. RPBE has no dispersion, so it binds large fragments too weakly, to the slab and to each other. A star marks what is adsorbed. Energies are electronic, with no zero-point energy unless they say so. PET-MAD ran with D3 dispersion. The slab is Rh72, with its lowest 36 atoms held, in a cell of 1.07 nm² by 25 Å, with a dipole correction. Its k-mesh is 2×2 shifted for structures and 3×3 for energies, which are extrapolated from a Gaussian smearing of 0.2 eV. Each energy had a search for lower electronic states. rev-vdW-DF2's also tested for a magnet, and the other methods have spin only where it found one. In a bond or a structure the slab's atoms are marked (s) and the layer's (l), and z is from the slab's highest atom under the layer alone. Atoms count as bonded within 1.22 times the sum of their covalent radii plus 0.1 Å, and hollows of different stacking aren't told apart. Wavenumbers are with the slab held still, so by the reduced mass the stretch of a bond to one of its atoms is too low, by up to about half where that atom is much the lighter. The layer is held still too, so the stretch of a heavy atom's bond to one of its light atoms can be several times too low. The layer's copies are spectators, and whatever the equation names is added to them. Every structure has that same count, which stay whole on the slab but are arranged anew, and its energy is taken against the layer alone, as its own search arranged it, which needn't be the lowest way. What is added can squeeze the spectators into the rest of a small cell, which can cost more than on a wide face at this coverage. Only a metal atom that is added, bare or in a complex, may bond to spectators, and not if one of its ligands is their like. Any other bond to one counts as another species, and so as another step. Whether such a layer would form, or last at a process's temperature, isn't tested here.", "the_layer_alone_in_rev-vdW-DF2": {"copies_by_their_bonds": {"C to 1 Rh (×3)": 3}}, "known_errors": ["Against 9 binding energies of H, O and small molecules on Ru, Rh and Ir, derived from measurements, the mean absolute error was 0.33 eV (29% of the mean size) in rev-vdW-DF2, 0.49 (43%) in r²SCAN+rVV10, 0.33 (29%) in optB88-vdW and 0.29 (25%) in RPBE. In rev-vdW-DF2, all of them were too strong. RPBE's error is mostly that of NH₃ and two alkanes, which it binds too weakly or not at all. In rev-vdW-DF2, 7 differences between them of over 0.2 eV (0.61 on average) were 25% off, and 100% had the right sign. So rev-vdW-DF2 missed our pass mark (0.2 eV and 25%, with differences under 50% off and 85% right in sign). Trends between faces are barely tested. No measured case had a halogen, a precursor or a large ligand, or was on Mo or a compound.", "That check is of clean faces. Among spectators only two values were checked, water's binding among O on Ru and CO's barrier to burning among O on Rh (with 0.44 of a layer, against the measured 0.5), and the mean absolute error was 0.18 eV (20% of the mean size) in rev-vdW-DF2, 0.33 (37%) in r²SCAN+rVV10, 0.18 (21%) in optB88-vdW and 0.27 (30%) in RPBE. These are too few for a pass.", "A lower arrangement may exist. A fragment that is no step's reactant has seldom had such a start.", "Of 161 random states and tops on covered faces, a search twice as long from another seed found one lower by over 0.1 eV for 29 (18%), by 1.12 eV at most, and only a higher one for 25. It found one for 1 of the 2 that had none.", "In 14 random cases with no spin in the narrower cells, VASP's r²SCAN+rVV10 gave the saddles' heights over their two ends within 0.008 eV of this program's on average (1.0% of their mean size), and 0.04 eV at worst."], "search": "The learned potential PET-MAD relaxed 68 starts, and then 32 changes to the lowest. Some were set aside, as it broke up (9 starts); it bonded to a spectator (9 starts); a spectator broke up (1 start). Another learned potential relaxed the lowest again. DFT relaxed 5 of the proposed structures.", "reaction": "CH4(g) + H2O(g) → HCO* + 2.5 H2(g)", "its_energy_eV": {"covered": {"rev-vdW-DF2": 1.22, "r²SCAN+rVV10": 1.28, "optB88-vdW": 1.18, "RPBE": 2.11, "range": "0.93 eV, 64% of their mean size (0.10 eV without RPBE)", "signs": "agree"}, "clean": {"rev-vdW-DF2": 1.01, "r²SCAN+rVV10": 0.96, "optB88-vdW": 1.05, "RPBE": 1.9}}, "rise_from_the_clean_face_eV": {"rev-vdW-DF2": 0.22, "r²SCAN+rVV10": 0.32, "optB88-vdW": 0.13, "RPBE": 0.21, "range": "0.19 eV, 86% of their mean size (0.19 eV without RPBE)", "signs": "agree"}, "in_rev-vdW-DF2": {"bonded": "C to 3 Rh; O to 1 Rh", "bonded_on_the_clean_face": "C to 3 Rh; O to 2 Rh", "bonds_to_the_slab_Å": {"C1–Rh(s)": [2.08, 2.09, 2.53], "O3–Rh(s)": [2.09]}, "own_bonds_Å": {"C1–H2": 1.11, "C1–O3": 1.3}, "bader_charge_e": -0.44, "bader_charges_e": {"C1": 0.51, "H2": 0.05, "O3": -1.0}, "work_function_eV": {"the_layer_alone": 4.25, "with_it": 4.31}, "wavenumbers_cm-1": "187 223 316 350 518 676 1148 1217 2879", "to_the_nearest_spectators_Å": ["H2–H(l) 2.07", "H2–H(l) 2.19", "O3–H(l) 3.23"], "structure_Å": "C1 0.00 0.00 0.51; H2 -0.88 0.00 1.19; O3 1.14 -0.27 1.05; Rh(s) -0.27 -0.89 -1.36; Rh(s) 0.06 1.67 -0.73; Rh(s) 2.20 -0.05 -0.74; H(l) -2.73 0.29 2.06; H(l) -0.64 -1.85 2.33; H(l) 1.55 2.59 2.51"}, "doubts": ["Some of these results are doubtful; see the notes after them."], "notes_on_the_results": {"doubts": ["In rev-vdW-DF2 1 of 5 starts of HCO* didn't stay as they were. The lowest of those became CO* + H*, 0.65 eV below the given state, which may be short-lived."]}, "run_times": ["a search for a fragment's layers with the learned potential PET-MAD (152 atoms): 5,100 s on 16 vCPUs (AMD EPYC).", "anneals by molecular dynamics, and relaxations with a learned potential, and not DFT (96 atoms): 37 s on one shared H100.", "relaxations with a learned potential, and not DFT, 2 runs (96 to 99 atoms): 2 s each on one shared H100.", "rev-vdW-DF2 relaxation of a slab in our DFT code, 9 runs (96 to 99 atoms): 172 to 1,298 s each on 16 vCPUs (AMD EPYC, Intel Xeon).", "rev-vdW-DF2 single point on a slab in our DFT code, with a search for lower electronic states, 5 runs (96 to 99 atoms): 27 to 1,161 s each on 16 vCPUs (AMD EPYC, Intel Xeon).", "a search for a fragment's poses with the learned potential PET-MAD (75 atoms): 302 s on 16 vCPUs (Intel Xeon).", "a search for a fragment's poses among spectators with the learned potential PET-MAD (99 atoms): 650 s on 16 vCPUs (Intel Xeon).", "r²SCAN+rVV10 single point on a slab in our DFT code, with a search for lower electronic states, 2 runs (96 to 99 atoms): 166 to 517 s each on 16 vCPUs (AMD EPYC, Intel Xeon).", "optB88-vdW single point on a slab in our DFT code, with a search for lower electronic states, 2 runs (96 to 99 atoms): 161 to 201 s each on 16 vCPUs (Intel Xeon).", "RPBE single point on a slab in our DFT code, with a search for lower electronic states, 2 runs (96 to 99 atoms): 53 to 71 s each on 16 vCPUs (AMD EPYC, Intel Xeon).", "rev-vdW-DF2 force constants of an adsorbate by finite differences in our DFT code (99 atoms): 403 s on 16 vCPUs (AMD EPYC)."]}